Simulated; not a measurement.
{"formula": "Pd3S2", "space_group": "R32", "property": "optical response and colour of a metal", "method": {"name": "r²SCAN", "program": "dft", "known_error": "In our tests on 21 metals, its reflectance near 633 nm missed the measured one by 4 percentage points in the median, but by 19 to 28 in copper, TiN and AuAl₂, and in an earlier test by 38 in VN."}, "notes": ["The spectrum is that of independent particles, without local fields or spin–orbit coupling. The free electrons' damping isn't calculated, but taken as 0.1 eV. The transitions between bands are smeared by 0.1 eV, and their lifetimes, which would smooth peaks and dips, are left out.", "A reflectance is a flat surface's at normal incidence, and the colour is that of its mirror reflection in daylight. They and ε are means over polarisations. The film is free-standing and has that mean ε, and the sunlight is AM1.5G. The sphere is far smaller than the wavelength, and a value for a range is a mean over photon energy.", "The lowest plasmon is taken as the first energy at which ε₁ rises through zero with an ε₂ under 2, or under 5 if that zero is sharp. The strongest peak of energy loss can lie far higher. Over 8 eV ε₁ often grazes zero, so the plasmon can be many eV wide, and another zero could have counted. Its energy hasn't been tested against measurement."], "values": {"unscreened_plasma_energy_of_free_electrons_eV": 3.22, "least_unscreened_plasma_energy_over_polarisations_eV": 3.17, "polarisation_of_plasmon_and_onset": "none, as they are those of the mean ε", "lowest_plasmon_eV": 19.93, "interband_onset_eV": null, "reflectance_percent": {"450 nm": 53, "550 nm": 58, "633 nm": 58, "650 nm": 59}, "permittivity_at_633_nm": {"ε1": -4.8, "ε2": 16}, "interband_ε2": {"0.5 eV": 23, "0.75 eV": 44, "1 eV": 63, "1.25 eV": 36, "1.5 eV": 23, "2 eV": 16, "3 eV": 7.0, "5 eV": 4.0}, "plasmonic_quality_−ε1/ε2_at_633_nm": 0.3, "colour_CIELAB": {"L*": 80, "a*": 2, "b*": 5, "C*": 5}, "sunlight_absorbed_by_an_opaque_piece_percent": 40, "daylight_through_a_10_nm_film_percent": 32, "width_of_hyperbolic_range_eV": 0.0, "absorption_of_a_small_sphere_in_water_um2_per_um3": {"400 to 700 nm": 25, "700 to 1350 nm": 4.8}, "mean_interband_ε2_from_800_to_2500_nm": 40}, "structure": {"cell": {"a": 6.17, "c": 7.815}, "sites": [["Pd", "9d", 0.7422, 0, 0], ["S", "6c", 0, 0, 0.2409]], "relaxed_in": "r²SCAN", "starting_structure": "a calculated one from the Alexandria database"}, "ground_state": {"method": "r²SCAN", "program": "dft", "energy_above_hull_meV_per_atom": 114, "magnetic_order": "none"}, "notes_on_the_results": {"notes": ["The free electrons' plasma energy is 3.22 eV (3.2 across c and 3.3 along c). The mean ε₁ first rises through zero at 0.43 eV, but with an ε₂ of 31 that is too damped to count as a plasmon. The lowest zero that is sharp, or has little loss, is the plasmon at 19.93 eV. By axis, the lowest plasmons are: none under 8 eV (a zero at 0.42 eV is too damped) across c and 4.08 eV (a zero at 0.46 eV is too damped) along c.", "Up to 8 eV, the mean ε₂ of the transitions between bands has local peaks of 62 at 1.0 eV and 5.9 at 6.2 eV. It is already over 1 at 0.3 eV, the lowest energy that is looked at, so no onset is given. A clear window, in which it stays under 1 just above the plasmon, is looked for only where the plasmon lies under 5 eV.", "At 633 nm, by axis, ε is −7.4 + 14i across c and 0.39 + 19i along c. Depending on the polarisation, it reflects 61% across c and 53% along c, a contrast of 8 points.", "Between 0.5 and 5 eV, a small sphere of it in water absorbs with its most prominent peak at 3.34 eV, where its cross-section for each volume is 76 μm² per μm³ and ε is −2.7 + 4.1i for the polarisation that absorbs most. The sphere's plasmon needs ε₁ near −3.5 and a small ε₂.", "From 3.66 eV to 4.07 eV, ε₁ is negative for one polarisation and positive for another, and that is the widest of several such stretches. But to count as hyperbolic it has to be larger in size than ε₂ in both, and no such range is 0.05 eV wide. Within that stretch it comes nearest at 3.99 eV, where ε is 0.78 + 3.1i across c and −0.70 + 3.0i along c."]}, "run_times": {"this_property": ["r²SCAN single point with independent-particle optics (5 atoms, 686 k-points, 42 empty bands): 70 min on 4 vCPUs (AMD EPYC)."]}}